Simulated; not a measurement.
{"subject": "A step of wet etching: the Si–O bond of SiF₃–OAs(OH)₂, attacked in water by HF with H₃O⁺, with 3 further water molecules", "context": "The cluster is a free molecule that stands for one site of arsenic-doped oxide, with no lattice to hold it. The etchant is met in acidified HF. Clusters and etchants are crossed systematically, so this needn't be a workable etch, and one step's rate isn't a film's etch rate.", "cluster_smiles": "O[As](O)[O:2][Si:1](F)(F)F", "etchant_smiles": "[FH:3].[OH3+]", "numbered_atoms": "1 is the centre, 2 leaves it, and 3 or an atom like it attacks. Protons on N, O, S and halogens are free to move, so the names are of the starting forms.", "total_charge": 1, "method": {"search": "A learned potential (OrbMol-v2), with a correction for the solvent that we fitted to DFT, searched at random for the complexes, intermediates and saddles, with protons passing directly or by way of the other molecules. It kept only paths on which the named etchant breaks the named bond, though a water may bind the centre too, and which leave the cluster's other bonds whole. So an attack by another of the molecules, on another bond or on a capping group may be faster. Most of that search ran on a quicker network that we taught to copy the potential, which then refined the lowest. All structures are closed shells, so no path by way of radicals, or of the solid's own electrons and holes, was searched.", "structures_and_vibrations": "B3LYP-D4 in PySCF, in a C-PCM continuum of water with SMD's radii (but at least 2 Å for metals), then converged the lowest candidates, followed each saddle downhill to both its ends by relaxations in short steps, and gave the vibrations, by differences of its forces. Its basis is def2-SVP on H to F, and def2-TZVP on heavier atoms without the main groups' f functions, with diffuse functions on N, chalcogens and halogens. Every structure, vibration and energy here is from DFT or beyond. ", "energies": "Final energies are single points by PySCF, in the def2-TZVPD basis with density fitting, in SMD's continuum of water at 25 °C, with SMD18's radii for Br and I and at least 2 Å for each metal. Elements past Kr have def2's scalar-relativistic core potentials, and there is no other relativity, no spin–orbit coupling and no counterpoise correction. The second continuum is C-PCM, with 1.2 times the van der Waals radii (1.32 Å for H, and at least 2.4 Å for metals) and no surface tensions. The values in a vacuum are on the same structures. There most ions with two or more negative charges don't bind their last electrons, which only the basis holds in. CCSD(T) is a composite estimate of its basis limit in a vacuum, with ωB97M-V's solvation energy added: Hartree–Fock in quadruple zeta, MP2's correlation extrapolated from triple and quadruple zeta (both by PySCF), and Psi4's DLPNO-CCSD(T) less its local MP2 in triple zeta, with its normal cut-offs, but for a tight one on pairs and looser ones on triples. The bases are jun-cc-pV(n+d)Z for H, B to F and Al to Cl, cc-pwCVnZ for the d block, and aug-cc-pwCVnZ less its highest diffuse shell for the heavier p block, with core potentials from Cu on. The d block's outer cores and the heavier p block's d shells are correlated, and other cores are frozen. On 14 small reactions of ours, the local approximation was 0.014 eV (0.6% of their mean size) from canonical CCSD(T) on average, and at most 0.04 eV (3%), and bound every complex a little too weakly.", "charges_and_bond_orders": "Charges, Wiberg's bond orders (both in intrinsic atomic orbitals) and frontier levels are ωB97M-V's in SMD. Atoms are numbered by their lines in that point's own structure, and angles are in degrees.", "free_energies": "A free energy adds to each method's energy the zero-point and thermal terms of a rigid rotor and harmonic oscillator, with Grimme's free-rotor entropy for soft modes, at 1 mol/L. Each state is the lowest arrangement that was found for it, with no symmetry number or entropy of conformers, so values are for one bond. Changes of conformer and of hydrogen bonds, the moves of protons away from an intermediate's centre or within the reactants' and products' complexes, and a metal's uptake of water are all taken to be fast.", "barriers_and_rates": "The barrier is the largest rise in free energy along the path, from the separate reactants, their complex, or any intermediate that is reached before that rise's top. B3LYP-D4, with estimated thermal terms, judges which minima off the path are so reached. But where such a minimum seemed deep enough to raise the barrier, and its way in lay within about 30 kJ/mol of that top, ωB97M-V at 25 °C settles it for all methods. Every method's barrier is along the path that is lowest by ωB97M-V, which needn't be its own lowest. Rates are Eyring's, with no tunnelling or recrossing. The continuum is that of pure water at 25 °C at every temperature, which is a rough stand-in for a hot or concentrated bath, and its own entropy is counted in the energy. Bringing molecules together costs a gas's entropy here, so a barrier from the separate reactants probably grows too fast with temperature, by roughly 15 kJ/mol in 100 K, and these rates give no reliable activation energy."}, "known_errors": "These calculations missed their check against measurements, in every method. On 31 measured rates of molecules in water, ωB97M-V's barriers are 13 kJ/mol (17%) off on average, which is over a hundredfold in rate. It orders 49 of 53 clearly different pairs of molecules' rates rightly, but its differences are about as far off as the measured ones are large. Against 19 etch rates of Si, Ge and their compounds, each taken as one site's barrier, it's 27 kJ/mol (30%) off, and orders only 16 of 21 clear pairs rightly, so it doesn't predict selectivities. Its 22 activation energies are 30 kJ/mol (51%) too low on average. No molecule tested an oxidation, fluoride's attack on Si, or any bond of Si or Ge but Si–O, and nothing tested HfO₂, ZrO₂, a low-k film or any III–V compound but AlN. For Si–O bonds, ωB97M-V's barriers are 13 kJ/mol (19%) too high on average for four methylsiloxanes with H₃O⁺ and OH⁻, but 30 (30%) too low against six etch rates of silica. In our own tests, three new searches in place of the one, with an earlier and less thorough way of following them up, moved 102 barriers by 4 kJ/mol (6%) on average, 13 of them by over 10, and by at most 26. Converging and vibrating the structures again in a triple-zeta basis on every atom moved 21 smaller cases' barriers by 1.2 kJ/mol (1.4%) on average, and by at most 4. The forces leave out the grid's response. Adding it, on a finer grid, moved 34 structures' free energies by 0.3 kJ/mol on average (0.4% of a typical barrier), and by at most 3.", "separate_reactants": {"about": "The zero of every level is the cluster alone at 1 mol/L, and the etchant together with its waters at 1 mol/L, each in the continuum. That leaves out the coming together of HF and H₃O⁺ from a dilute bath, whose free energy is +21 kJ/mol by ωB97M-V at 1 mol/L, from three waters round each.", "cluster": {"centre": "Si5", "centre's_charge": 2.1, "centre's_neighbours": [{"atoms": "Si5–O4", "group": "O(As), which leaves", "length_ang": 1.585, "bond_order": 0.85, "charge": -0.98, "hydrogen_bonds_accepted": 0}, {"atoms": "Si5–F6", "group": "F", "length_ang": 1.59, "bond_order": 0.65, "charge": -0.57, "hydrogen_bonds_accepted": 0, "angle_from_the_leaving_atom": 114}, {"atoms": "Si5–F7", "group": "F", "length_ang": 1.59, "bond_order": 0.65, "charge": -0.57, "hydrogen_bonds_accepted": 0, "angle_from_the_leaving_atom": 110}, {"atoms": "Si5–F8", "group": "F", "length_ang": 1.59, "bond_order": 0.65, "charge": -0.57, "hydrogen_bonds_accepted": 0, "angle_from_the_leaving_atom": 114}], "highest_filled_eV": -10.45, "lowest_empty_eV": 0.777}, "etchant_with_its_waters": {"molecules": "HF + H₃O⁺ + 3 H₂O", "highest_filled_eV": -12.274, "imaginary_modes_counted_as_real_per_cm": ["30i"]}}, "mechanism": "associative: the centre takes a new group, and the bond breaks afterwards", "lowest_path_found": [{"point": "the reactants' complex", "molecules": "AsSiH₂O₃F₃ + HF + H₃O⁺ + 3 H₂O", "free_energy_at_25_C_kJ_per_mol": {"ωB97M-V": 20.4, "PBE0-D3(BJ)": 18.3, "r²SCAN-D4": 18.6, "LC-ωPBE-D3(BJ)": 23.2, "ωB97M-V in C-PCM": 22.8}, "energy_without_thermal_terms_by_ωB97M-V_kJ_per_mol": -43.9, "centre": "Si5", "centre's_charge": 2.1, "centre's_neighbours": [{"atoms": "Si5–O4", "group": "O(As), which leaves", "length_ang": 1.583, "bond_order": 0.84, "charge": -0.97, "hydrogen_bonds_accepted": 0}, {"atoms": "Si5–F6", "group": "F", "length_ang": 1.586, "bond_order": 0.66, "charge": -0.57, "hydrogen_bonds_accepted": 0, "angle_from_the_leaving_atom": 113}, {"atoms": "Si5–F7", "group": "F", "length_ang": 1.596, "bond_order": 0.64, "charge": -0.58, "hydrogen_bonds_accepted": 0, "angle_from_the_leaving_atom": 111}, {"atoms": "Si5–F8", "group": "F", "length_ang": 1.588, "bond_order": 0.65, "charge": -0.57, "hydrogen_bonds_accepted": 0, "angle_from_the_leaving_atom": 115}]}, {"point": "saddle 1", "what": "Between the two ends of its descents, Si5–F9 forms and H16 moves from F9 to O12.", "unstable_mode_per_cm": "96i", "that_mode_mostly_changes": ["Si5–F9"], "free_energy_at_25_C_kJ_per_mol": {"ωB97M-V": 33.1, "PBE0-D3(BJ)": 32.9, "r²SCAN-D4": 27.9, "LC-ωPBE-D3(BJ)": 36.6, "ωB97M-V in C-PCM": 42.5}, "energy_without_thermal_terms_by_ωB97M-V_kJ_per_mol": -38.6, "centre": "Si5", "centre's_charge": 2.07, "centre's_neighbours": [{"atoms": "Si5–O4", "group": "O(As), which leaves", "length_ang": 1.596, "bond_order": 0.8, "charge": -0.96, "hydrogen_bonds_accepted": 0}, {"atoms": "Si5–F6", "group": "F", "length_ang": 1.59, "bond_order": 0.65, "charge": -0.57, "hydrogen_bonds_accepted": 0, "angle_from_the_leaving_atom": 116}, {"atoms": "Si5–F7", "group": "F", "length_ang": 1.593, "bond_order": 0.65, "charge": -0.57, "hydrogen_bonds_accepted": 0, "angle_from_the_leaving_atom": 118}, {"atoms": "Si5–F8", "group": "F", "length_ang": 1.616, "bond_order": 0.61, "charge": -0.6, "hydrogen_bonds_accepted": 0, "angle_from_the_leaving_atom": 105}, {"atoms": "Si5–F9", "group": "F", "length_ang": 2.391, "bond_order": 0.15, "charge": -0.61, "hydrogen_bonds_accepted": 2, "angle_from_the_leaving_atom": 80}], "other_changing_bonds": [{"atoms": "F9–H16", "length_ang": 1.314, "bond_order": 0.27}, {"atoms": "O12–H16", "length_ang": 1.082, "bond_order": 0.56}]}, {"point": "intermediate 1", "what": "an adduct", "molecules": "AsSiH₂O₃F₄⁻ + 2 H₃O⁺ + 2 H₂O", "free_energy_at_25_C_kJ_per_mol": {"ωB97M-V": 6.5, "PBE0-D3(BJ)": 8.8, "r²SCAN-D4": 4.0, "LC-ωPBE-D3(BJ)": 11.1, "ωB97M-V in C-PCM": 23.1}, "energy_without_thermal_terms_by_ωB97M-V_kJ_per_mol": -77.3, "centre": "Si5", "centre's_charge": 2.03, "centre's_neighbours": [{"atoms": "Si5–O4", "group": "O(As), which leaves", "length_ang": 1.65, "bond_order": 0.71, "charge": -0.96, "hydrogen_bonds_accepted": 0}, {"atoms": "Si5–F6", "group": "F", "length_ang": 1.642, "bond_order": 0.58, "charge": -0.58, "hydrogen_bonds_accepted": 1, "angle_from_the_leaving_atom": 120}, {"atoms": "Si5–F7", "group": "F", "length_ang": 1.627, "bond_order": 0.61, "charge": -0.6, "hydrogen_bonds_accepted": 0, "angle_from_the_leaving_atom": 122}, {"atoms": "Si5–F8", "group": "F", "length_ang": 1.687, "bond_order": 0.53, "charge": -0.63, "hydrogen_bonds_accepted": 0, "angle_from_the_leaving_atom": 94}, {"atoms": "Si5–F9", "group": "F", "length_ang": 1.728, "bond_order": 0.47, "charge": -0.6, "hydrogen_bonds_accepted": 1, "angle_from_the_leaving_atom": 89}]}, {"point": "saddle 2", "what": "Between the two ends of its descents, H17 moves from O13 to O10 and H21 moves from O11 to O4.", "unstable_mode_per_cm": "519i", "that_mode_mostly_changes": ["O11–H21", "O4–H21"], "free_energy_at_25_C_kJ_per_mol": {"ωB97M-V": 18.7, "PBE0-D3(BJ)": 20.0, "r²SCAN-D4": 11.2, "LC-ωPBE-D3(BJ)": 20.3, "ωB97M-V in C-PCM": 40.5}, "energy_without_thermal_terms_by_ωB97M-V_kJ_per_mol": -46.9, "centre": "Si5", "centre's_charge": 2.06, "centre's_neighbours": [{"atoms": "Si5–O4", "group": "OH(As), which leaves", "length_ang": 1.7, "bond_order": 0.61, "charge": -0.84, "hydrogen_bonds_accepted": 0}, {"atoms": "Si5–F6", "group": "F", "length_ang": 1.628, "bond_order": 0.61, "charge": -0.6, "hydrogen_bonds_accepted": 0, "angle_from_the_leaving_atom": 122}, {"atoms": "Si5–F7", "group": "F", "length_ang": 1.674, "bond_order": 0.54, "charge": -0.64, "hydrogen_bonds_accepted": 0, "angle_from_the_leaving_atom": 89}, {"atoms": "Si5–F8", "group": "F", "length_ang": 1.628, "bond_order": 0.61, "charge": -0.6, "hydrogen_bonds_accepted": 0, "angle_from_the_leaving_atom": 121}, {"atoms": "Si5–F9", "group": "F", "length_ang": 1.687, "bond_order": 0.52, "charge": -0.63, "hydrogen_bonds_accepted": 0, "angle_from_the_leaving_atom": 89}], "other_changing_bonds": [{"atoms": "O4–H21", "length_ang": 1.178, "bond_order": 0.44}, {"atoms": "O10–H17", "length_ang": 1.319, "bond_order": 0.32}, {"atoms": "O11–H21", "length_ang": 1.244, "bond_order": 0.38}, {"atoms": "O13–H17", "length_ang": 1.121, "bond_order": 0.51}]}, {"point": "intermediate 2", "what": "an adduct", "molecules": "AsSiH₃O₃F₄ + H₃O⁺ + 3 H₂O", "free_energy_at_25_C_kJ_per_mol": {"ωB97M-V": 12.8, "PBE0-D3(BJ)": 18.7, "r²SCAN-D4": 14.4, "LC-ωPBE-D3(BJ)": 18.8, "ωB97M-V in C-PCM": 26.7}, "energy_without_thermal_terms_by_ωB97M-V_kJ_per_mol": -62.8, "centre": "Si5", "centre's_charge": 2.06, "centre's_neighbours": [{"atoms": "Si5–O4", "group": "OH(As), which leaves", "length_ang": 1.712, "bond_order": 0.59, "charge": -0.79, "hydrogen_bonds_accepted": 0}, {"atoms": "Si5–F6", "group": "F", "length_ang": 1.672, "bond_order": 0.53, "charge": -0.62, "hydrogen_bonds_accepted": 0, "angle_from_the_leaving_atom": 88}, {"atoms": "Si5–F7", "group": "F", "length_ang": 1.623, "bond_order": 0.61, "charge": -0.59, "hydrogen_bonds_accepted": 0, "angle_from_the_leaving_atom": 122}, {"atoms": "Si5–F8", "group": "F", "length_ang": 1.688, "bond_order": 0.52, "charge": -0.61, "hydrogen_bonds_accepted": 1, "angle_from_the_leaving_atom": 88}, {"atoms": "Si5–F9", "group": "F", "length_ang": 1.619, "bond_order": 0.62, "charge": -0.59, "hydrogen_bonds_accepted": 0, "angle_from_the_leaving_atom": 120}]}, {"point": "saddle 3", "what": "Between the two ends of its descents, Si5–O13 forms.", "unstable_mode_per_cm": "65i", "that_mode_mostly_changes": ["Si5–O13"], "free_energy_at_25_C_kJ_per_mol": {"ωB97M-V": 23.7, "PBE0-D3(BJ)": 33.3, "r²SCAN-D4": 25.3, "LC-ωPBE-D3(BJ)": 31.7, "ωB97M-V in C-PCM": 35.5}, "energy_without_thermal_terms_by_ωB97M-V_kJ_per_mol": -56.0, "centre": "Si5", "centre's_charge": 2.05, "centre's_neighbours": [{"atoms": "Si5–O4", "group": "OH(As), which leaves", "length_ang": 1.755, "bond_order": 0.54, "charge": -0.77, "hydrogen_bonds_accepted": 0}, {"atoms": "Si5–F6", "group": "F", "length_ang": 1.636, "bond_order": 0.6, "charge": -0.6, "hydrogen_bonds_accepted": 0, "angle_from_the_leaving_atom": 147}, {"atoms": "Si5–F7", "group": "F", "length_ang": 1.655, "bond_order": 0.56, "charge": -0.62, "hydrogen_bonds_accepted": 0, "angle_from_the_leaving_atom": 87}, {"atoms": "Si5–F8", "group": "F", "length_ang": 1.619, "bond_order": 0.6, "charge": -0.6, "hydrogen_bonds_accepted": 0, "angle_from_the_leaving_atom": 106}, {"atoms": "Si5–F9", "group": "F", "length_ang": 1.668, "bond_order": 0.54, "charge": -0.62, "hydrogen_bonds_accepted": 0, "angle_from_the_leaving_atom": 85}, {"atoms": "Si5–O13", "group": "OH₂", "length_ang": 2.954, "bond_order": 0.05, "charge": -0.71, "hydrogen_bonds_accepted": 1, "angle_from_the_leaving_atom": 70}]}, {"point": "intermediate 3", "what": "an adduct", "molecules": "AsSiH₅O₄F₄ + H₃O⁺ + 2 H₂O", "free_energy_at_25_C_kJ_per_mol": {"ωB97M-V": -0.5, "PBE0-D3(BJ)": 13.8, "r²SCAN-D4": 6.5, "LC-ωPBE-D3(BJ)": 5.2, "ωB97M-V in C-PCM": 18.4}, "energy_without_thermal_terms_by_ωB97M-V_kJ_per_mol": -82.3, "centre": "Si5", "centre's_charge": 2.0, "centre's_neighbours": [{"atoms": "Si5–O4", "group": "OH(As), which leaves", "length_ang": 1.847, "bond_order": 0.43, "charge": -0.76, "hydrogen_bonds_accepted": 0}, {"atoms": "Si5–F6", "group": "F", "length_ang": 1.67, "bond_order": 0.55, "charge": -0.63, "hydrogen_bonds_accepted": 0, "angle_from_the_leaving_atom": 174}, {"atoms": "Si5–F7", "group": "F", "length_ang": 1.665, "bond_order": 0.55, "charge": -0.63, "hydrogen_bonds_accepted": 0, "angle_from_the_leaving_atom": 91}, {"atoms": "Si5–F8", "group": "F", "length_ang": 1.672, "bond_order": 0.52, "charge": -0.63, "hydrogen_bonds_accepted": 0, "angle_from_the_leaving_atom": 87}, {"atoms": "Si5–F9", "group": "F", "length_ang": 1.672, "bond_order": 0.53, "charge": -0.64, "hydrogen_bonds_accepted": 0, "angle_from_the_leaving_atom": 87}, {"atoms": "Si5–O13", "group": "OH₂", "length_ang": 1.922, "bond_order": 0.37, "charge": -0.69, "hydrogen_bonds_accepted": 0, "angle_from_the_leaving_atom": 86}]}, {"point": "saddle 4", "what": "Between the two ends of its descents, Si5–O4 breaks.", "unstable_mode_per_cm": "41i", "that_mode_mostly_changes": ["O4–Si5"], "free_energy_at_25_C_kJ_per_mol": {"ωB97M-V": 20.2, "PBE0-D3(BJ)": 25.1, "r²SCAN-D4": 18.3, "LC-ωPBE-D3(BJ)": 24.6, "ωB97M-V in C-PCM": 34.6}, "energy_without_thermal_terms_by_ωB97M-V_kJ_per_mol": -59.4, "centre": "Si5", "centre's_charge": 2.07, "centre's_neighbours": [{"atoms": "Si5–O4", "group": "OH(As), which leaves", "length_ang": 3.006, "bond_order": 0.05, "charge": -0.77, "hydrogen_bonds_accepted": 1}, {"atoms": "Si5–F6", "group": "F", "length_ang": 1.657, "bond_order": 0.56, "charge": -0.62, "hydrogen_bonds_accepted": 0, "angle_from_the_leaving_atom": 87}, {"atoms": "Si5–F7", "group": "F", "length_ang": 1.615, "bond_order": 0.61, "charge": -0.6, "hydrogen_bonds_accepted": 0, "angle_from_the_leaving_atom": 175}, {"atoms": "Si5–F8", "group": "F", "length_ang": 1.654, "bond_order": 0.56, "charge": -0.62, "hydrogen_bonds_accepted": 0, "angle_from_the_leaving_atom": 79}, {"atoms": "Si5–F9", "group": "F", "length_ang": 1.638, "bond_order": 0.6, "charge": -0.6, "hydrogen_bonds_accepted": 0, "angle_from_the_leaving_atom": 76}, {"atoms": "Si5–O13", "group": "OH₂", "length_ang": 1.775, "bond_order": 0.51, "charge": -0.7, "hydrogen_bonds_accepted": 0, "angle_from_the_leaving_atom": 71}]}, {"point": "the products' complex", "molecules": "SiH₄O₂F₄ + AsH₃O₃ + H₃O⁺ + H₂O", "free_energy_at_25_C_kJ_per_mol": {"ωB97M-V": -1.7, "PBE0-D3(BJ)": 8.1, "r²SCAN-D4": 0.6, "LC-ωPBE-D3(BJ)": 3.6, "ωB97M-V in C-PCM": 21.6}, "energy_without_thermal_terms_by_ωB97M-V_kJ_per_mol": -88.3, "centre": "Si5", "centre's_charge": 2.01, "centre's_neighbours": [{"atoms": "Si5–O4", "group": "OH(As), which leaves", "length_ang": 3.909, "bond_order": 0, "charge": -0.78, "hydrogen_bonds_accepted": 1}, {"atoms": "Si5–F6", "group": "F", "length_ang": 1.658, "bond_order": 0.56, "charge": -0.63, "hydrogen_bonds_accepted": 0}, {"atoms": "Si5–F7", "group": "F", "length_ang": 1.668, "bond_order": 0.53, "charge": -0.64, "hydrogen_bonds_accepted": 0}, {"atoms": "Si5–F8", "group": "F", "length_ang": 1.666, "bond_order": 0.55, "charge": -0.63, "hydrogen_bonds_accepted": 0}, {"atoms": "Si5–F9", "group": "F", "length_ang": 1.666, "bond_order": 0.54, "charge": -0.64, "hydrogen_bonds_accepted": 0}, {"atoms": "Si5–O10", "group": "OH₂", "length_ang": 1.98, "bond_order": 0.34, "charge": -0.67, "hydrogen_bonds_accepted": 1}, {"atoms": "Si5–O13", "group": "OH₂", "length_ang": 1.842, "bond_order": 0.43, "charge": -0.7, "hydrogen_bonds_accepted": 0}]}], "barrier": {"at_25_C_kJ_per_mol": {"ωB97M-V": 33.1, "PBE0-D3(BJ)": 33.3, "r²SCAN-D4": 27.9, "LC-ωPBE-D3(BJ)": 36.6, "ωB97M-V in C-PCM": 42.5}, "range_over_the_methods_kJ_per_mol": 14.6, "that_range_as_percent_of_ωB97M-V's_barrier": 44, "by_ωB97M-V_it_runs": "from the separate reactants to saddle 1", "its_parts_by_ωB97M-V_kJ_per_mol": {"energy_in_a_vacuum": -41.5, "the_continuum": 3.0, "zero_point_energy": 13.0, "thermal_enthalpy": -2.1, "minus_T_times_entropy": 60.8}, "the_same_rise_by_the_structures'_B3LYP-D4_kJ_per_mol": 20.2}, "rates": [{"celsius": 25, "barrier_by_ωB97M-V_kJ_per_mol": 33.1, "log10_of_the_rate_per_second_with_1_mol_per_L_of_etchant_with_its_parts_together": {"ωB97M-V": 7.0, "PBE0-D3(BJ)": 7.0, "r²SCAN-D4": 7.9, "LC-ωPBE-D3(BJ)": 6.4, "ωB97M-V in C-PCM": 5.3}}, {"celsius": 80, "barrier_by_ωB97M-V_kJ_per_mol": 44.5, "log10_of_the_rate_per_second_with_1_mol_per_L_of_etchant_with_its_parts_together": {"ωB97M-V": 6.3, "PBE0-D3(BJ)": 6.2, "r²SCAN-D4": 7.1, "LC-ωPBE-D3(BJ)": 5.8, "ωB97M-V in C-PCM": 4.9}}], "another_path": {"mechanism": "associative: the centre takes a new group, and the bond breaks afterwards", "points": ["the reactants' complex", "saddle 1", "intermediate 1", {"point": "saddle 5", "what": "Between the two ends of its descents, Si5–O13 forms and H21 moves from O12 to O4.", "unstable_mode_per_cm": "78i", "that_mode_mostly_changes": ["Si5–O13"], "free_energy_at_25_C_kJ_per_mol": {"ωB97M-V": 26.9, "PBE0-D3(BJ)": 35.9, "r²SCAN-D4": 25.5, "LC-ωPBE-D3(BJ)": 34.8, "ωB97M-V in C-PCM": 42.5}, "energy_without_thermal_terms_by_ωB97M-V_kJ_per_mol": -49.6, "centre": "Si5", "centre's_charge": 2.05, "centre's_neighbours": [{"atoms": "Si5–O4", "group": "OH(As), which leaves", "length_ang": 1.752, "bond_order": 0.55, "charge": -0.79, "hydrogen_bonds_accepted": 0}, {"atoms": "Si5–F6", "group": "F", "length_ang": 1.637, "bond_order": 0.6, "charge": -0.6, "hydrogen_bonds_accepted": 0, "angle_from_the_leaving_atom": 148}, {"atoms": "Si5–F7", "group": "F", "length_ang": 1.672, "bond_order": 0.54, "charge": -0.61, "hydrogen_bonds_accepted": 1, "angle_from_the_leaving_atom": 86}, {"atoms": "Si5–F8", "group": "F", "length_ang": 1.616, "bond_order": 0.61, "charge": -0.6, "hydrogen_bonds_accepted": 0, "angle_from_the_leaving_atom": 106}, {"atoms": "Si5–F9", "group": "F", "length_ang": 1.662, "bond_order": 0.55, "charge": -0.61, "hydrogen_bonds_accepted": 0, "angle_from_the_leaving_atom": 86}, {"atoms": "Si5–O13", "group": "OH₂", "length_ang": 2.966, "bond_order": 0.05, "charge": -0.7, "hydrogen_bonds_accepted": 1, "angle_from_the_leaving_atom": 72}], "other_changing_bonds": [{"atoms": "O4–H21", "length_ang": 1.045, "bond_order": 0.62}, {"atoms": "O12–H21", "length_ang": 1.494, "bond_order": 0.2}]}, "intermediate 3", "saddle 4", "the products' complex"], "barrier_at_25_C_kJ_per_mol": {"ωB97M-V": 33.1, "PBE0-D3(BJ)": 35.9, "r²SCAN-D4": 27.9, "LC-ωPBE-D3(BJ)": 36.6, "ωB97M-V in C-PCM": 42.5}}, "other_minima": [{"point": "intermediate 4", "what": "an adduct", "molecules": "AsSiH₅O₄F₄ + H₃O⁺ + 2 H₂O", "free_energy_at_25_C_kJ_per_mol": {"ωB97M-V": 21.3, "PBE0-D3(BJ)": 34.1, "r²SCAN-D4": 23.6, "LC-ωPBE-D3(BJ)": 28.8, "ωB97M-V in C-PCM": 39.0}, "energy_without_thermal_terms_by_ωB97M-V_kJ_per_mol": -64.2, "centre": "Si5", "centre's_charge": 1.97, "centre's_neighbours": [{"atoms": "Si5–O4", "group": "O(As), which leaves", "length_ang": 1.75, "bond_order": 0.55, "charge": -0.93, "hydrogen_bonds_accepted": 0}, {"atoms": "Si5–F6", "group": "F", "length_ang": 1.676, "bond_order": 0.53, "charge": -0.64, "hydrogen_bonds_accepted": 0, "angle_from_the_leaving_atom": 171}, {"atoms": "Si5–F7", "group": "F", "length_ang": 1.734, "bond_order": 0.46, "charge": -0.59, "hydrogen_bonds_accepted": 1, "angle_from_the_leaving_atom": 88}, {"atoms": "Si5–F8", "group": "F", "length_ang": 1.672, "bond_order": 0.54, "charge": -0.64, "hydrogen_bonds_accepted": 0, "angle_from_the_leaving_atom": 95}, {"atoms": "Si5–F9", "group": "F", "length_ang": 1.689, "bond_order": 0.51, "charge": -0.64, "hydrogen_bonds_accepted": 0, "angle_from_the_leaving_atom": 91}, {"atoms": "Si5–O13", "group": "OH₂", "length_ang": 1.92, "bond_order": 0.38, "charge": -0.69, "hydrogen_bonds_accepted": 0, "angle_from_the_leaving_atom": 87}]}], "ways_into_side_wells": [{"from": "intermediate 3", "to": "intermediate 4", "point": "saddle 6", "what": "Between the two ends of its descents, H21 moves from O4 to O11.", "unstable_mode_per_cm": "627i", "that_mode_mostly_changes": ["O4–H21", "O11–H21"], "free_energy_at_25_C_kJ_per_mol": {"ωB97M-V": 19.1, "PBE0-D3(BJ)": 31.3, "r²SCAN-D4": 21.1, "LC-ωPBE-D3(BJ)": 24.8, "ωB97M-V in C-PCM": 41.2}, "energy_without_thermal_terms_by_ωB97M-V_kJ_per_mol": -56.7, "note": "By ωB97M-V, with the thermal terms, it lies under a neighbouring minimum, and so is no barrier from that side.", "centre": "Si5", "centre's_charge": 1.98, "centre's_neighbours": [{"atoms": "Si5–O4", "group": "O(As), which leaves", "length_ang": 1.871, "bond_order": 0.44, "charge": -0.82, "hydrogen_bonds_accepted": 1}, {"atoms": "Si5–F6", "group": "F", "length_ang": 1.699, "bond_order": 0.49, "charge": -0.61, "hydrogen_bonds_accepted": 1, "angle_from_the_leaving_atom": 89}, {"atoms": "Si5–F7", "group": "F", "length_ang": 1.671, "bond_order": 0.54, "charge": -0.64, "hydrogen_bonds_accepted": 0, "angle_from_the_leaving_atom": 176}, {"atoms": "Si5–F8", "group": "F", "length_ang": 1.669, "bond_order": 0.53, "charge": -0.64, "hydrogen_bonds_accepted": 0, "angle_from_the_leaving_atom": 87}, {"atoms": "Si5–F9", "group": "F", "length_ang": 1.667, "bond_order": 0.55, "charge": -0.63, "hydrogen_bonds_accepted": 0, "angle_from_the_leaving_atom": 90}, {"atoms": "Si5–O13", "group": "OH₂", "length_ang": 1.871, "bond_order": 0.41, "charge": -0.7, "hydrogen_bonds_accepted": 0, "angle_from_the_leaving_atom": 87}], "other_changing_bonds": [{"atoms": "O4–H21", "length_ang": 1.224, "bond_order": 0.4}, {"atoms": "O11–H21", "length_ang": 1.197, "bond_order": 0.42}]}], "net_reaction": {"about": "That bond's reaction with the neutral reagent, between separate molecules in the continuum with no explicit water, each at 1 mol/L but for water, which is pure. Against eight measured equilibria, ωB97M-V's net reactions are 28 kJ/mol (109%) too favourable for the four in which HF replaces a borate's OH, and 6 (47%) off on average for the rest. Against the NBS tables (Wagman et al., J. Phys. Chem. Ref. Data 11, Suppl. 2, 1982), ωB97M-V in SMD hydrates a lone HF 14 kJ/mol (43%) too weakly, and a water 4 kJ/mol (16%) too strongly, which by itself makes the side with HF too high.", "smiles": "F + O[As](O)O[Si](F)(F)F >> F[Si](F)(F)F + O[As](O)O", "free_energy_at_25_C_kJ_per_mol": {"ωB97M-V": -14.2, "PBE0-D3(BJ)": -15.7, "r²SCAN-D4": -21.1, "LC-ωPBE-D3(BJ)": -12.7, "CCSD(T)": -18.5, "ωB97M-V in C-PCM": -14.4}, "energy_without_thermal_terms_by_ωB97M-V_kJ_per_mol": -2.0}, "other_saddles_or_held_points": {"about": "These are the structures' own B3LYP-D4 energies, with no thermal terms, above the reactants' complex. None is on the paths above.", "list": [{"between": ["intermediate 4", "intermediate 1"], "is_a_saddle": true, "energy_kJ_per_mol": 15.8, "changing_bonds_ang": ["Si–O 2.73", "O–H 1.09", "O–H 1.38"]}]}, "starts_in_the_search": 10138, "series": ["SiF₃ bound to a glass's dopant through O, in which what changes is the group that leaves", "SiF₃–OAs(OH)₂ with each etchant"], "structures_ang": {"the separate cluster": ["O -0.667 -0.196 -1.754", "As 0.953 0.480 -1.353", "O 1.578 -1.188 -1.124", "O 0.561 0.790 0.455", "Si -0.602 0.320 1.424", "F -2.008 0.992 1.106", "F -0.264 0.712 2.927", "F -0.859 -1.249 1.426", "H -1.231 0.500 -2.134", "H 2.539 -1.161 -0.973"], "the reactants' complex": ["O 2.234 0.513 0.910", "As 2.680 -0.128 -0.731", "O 1.742 1.195 -1.513", "O 1.271 -1.325 -0.798", "Si 0.990 -2.876 -0.643", "F -0.258 -3.355 -1.495", "F 2.216 -3.745 -1.179", "F 0.790 -3.367 0.854", "F -2.205 -0.145 -1.700", "O -0.198 0.270 1.828", "O -1.444 -1.470 0.492", "O -0.903 1.814 -1.343", "O -1.344 2.563 1.287", "H 2.864 0.187 1.577", "H 2.006 1.287 -2.446", "H -1.626 0.727 -1.549", "H 0.739 0.340 1.451", "H -0.723 -0.451 1.285", "H -0.884 3.352 1.619", "H -1.819 -1.048 -0.317", "H -2.192 -1.876 0.959", "H 0.057 1.572 -1.365", "H -1.077 2.148 -0.432", "H -0.649 1.161 1.675", "H -2.268 2.658 1.573"], "saddle 1": ["O 1.961 0.371 1.443", "As 2.681 -0.263 -0.097", "O 1.977 1.081 -1.119", "O 1.240 -1.356 -0.294", "Si 0.708 -2.575 -1.176", "F -0.334 -3.549 -0.471", "F 0.384 -2.316 -2.713", "F 1.970 -3.573 -1.332", "F -1.276 -1.245 -1.079", "O -0.523 0.870 2.049", "O -1.883 -1.137 1.440", "O -0.606 1.002 -1.563", "O -1.512 2.636 0.343", "H 2.633 0.807 1.995", "H 2.505 1.198 -1.928", "H -0.928 -0.006 -1.340", "H -1.081 0.000 1.828", "H -0.876 1.599 1.453", "H -1.122 3.526 0.322", "H -1.683 -1.260 0.470", "H -1.586 -1.948 1.881", "H 0.393 1.041 -1.419", "H -1.008 1.629 -0.896", "H 0.439 0.696 1.789", "H -2.472 2.770 0.415"], "intermediate 1": ["O 2.365 -0.358 0.595", "As 2.372 -0.292 -1.253", "O 2.050 1.493 -1.319", "O 0.613 -0.590 -1.479", "Si -0.215 -2.017 -1.487", "F -0.903 -2.571 -0.103", "F -0.488 -2.862 -2.851", "F 1.160 -2.943 -1.173", "F -1.670 -1.139 -1.800", "O 0.528 0.750 1.964", "O -1.688 -0.651 1.815", "O -2.171 0.871 -0.251", "O -0.096 2.371 0.026", "H 2.791 -1.173 0.914", "H 2.886 1.992 -1.320", "H -1.996 0.185 -0.960", "H 1.268 0.237 1.462", "H 0.273 1.501 1.333", "H -0.175 3.337 0.077", "H -2.274 -0.807 2.574", "H -1.536 -1.515 1.385", "H -1.377 1.519 -0.234", "H -2.121 0.348 0.616", "H -0.286 0.155 2.013", "H 0.691 2.159 -0.546"], "saddle 2": ["O -0.147 -0.660 -1.847", "As -0.975 -1.616 -0.580", "O -2.409 -0.504 -0.659", "O -0.120 -0.678 0.865", "Si -0.621 -0.691 2.490", "F -1.782 0.308 3.040", "F 0.556 0.450 2.831", "F 0.039 -1.727 3.557", "F -1.792 -1.837 2.086", "O 0.119 1.971 -1.272", "O 1.994 0.338 0.259", "O 2.545 -1.160 -1.883", "O -1.946 1.977 0.013", "H 0.786 -0.972 -1.974", "H -3.202 -0.939 -0.298", "H 2.886 -2.056 -1.728", "H -0.984 2.066 -0.556", "H 0.882 1.959 -0.664", "H 2.639 0.275 0.983", "H 2.347 -0.200 -0.504", "H 0.907 -0.169 0.591", "H 0.055 1.029 -1.586", "H 3.078 -0.800 -2.610", "H -2.256 1.039 -0.197", "H -2.599 2.597 -0.357"], "intermediate 2": ["O -1.642 -1.593 1.662", "As 0.006 -1.384 2.213", "O 0.817 -2.231 0.824", "O 0.277 0.401 1.346", "Si 1.762 1.252 1.292", "F 2.345 0.189 2.443", "F 2.953 0.835 0.271", "F 1.092 2.252 0.108", "F 2.007 2.523 2.264", "O -2.228 -1.079 -0.951", "O -1.780 1.371 0.112", "O 0.933 0.888 -2.321", "O 0.216 -1.451 -1.610", "H -1.547 2.150 -0.421", "H 1.746 -2.434 1.036", "H 1.014 1.482 -1.548", "H -0.790 -1.347 -1.474", "H -3.027 -1.333 -1.438", "H -2.444 1.682 0.749", "H 1.796 0.920 -2.764", "H -0.534 0.775 0.843", "H -1.824 -1.523 0.687", "H -2.283 -0.114 -0.758", "H 0.565 -1.715 -0.702", "H 0.571 -0.514 -1.866"], "saddle 3": ["O 0.549 -1.256 -1.978", "As -0.472 -2.133 -0.799", "O -1.820 -0.977 -1.081", "O 0.267 -1.150 0.729", "Si -0.365 -1.105 2.366", "F -1.414 -0.410 3.411", "F 0.742 0.087 2.671", "F 0.383 -2.289 3.178", "F -1.609 -2.037 1.761", "O 0.447 2.183 -0.363", "O 2.325 0.401 0.230", "O 0.233 1.370 -2.757", "O -1.556 1.065 0.755", "H 1.394 -1.717 -2.128", "H -2.671 -1.419 -0.908", "H -0.640 1.503 -3.159", "H 1.227 1.625 -0.070", "H 0.317 1.931 -1.363", "H 2.939 0.524 0.973", "H 2.873 0.170 -0.539", "H 1.085 -0.590 0.521", "H -0.376 1.801 0.130", "H 0.304 0.401 -2.586", "H -1.819 0.424 0.055", "H -2.344 1.597 0.950"], "intermediate 3": ["O 2.405 -2.058 -0.779", "As 0.904 -2.366 0.142", "O -0.062 -2.015 -1.363", "O 0.820 -0.612 0.866", "Si -0.274 0.044 2.203", "F -1.388 0.615 3.308", "F 1.033 0.274 3.208", "F -0.502 -1.543 2.677", "F -0.107 1.538 1.471", "O -0.007 0.427 -2.204", "O -2.096 1.451 -1.017", "O 2.019 1.178 -0.750", "O -1.723 -0.279 0.983", "H 3.181 -2.247 -0.223", "H -0.982 -2.314 -1.247", "H 2.902 0.935 -1.075", "H -0.047 -0.552 -1.915", "H -0.822 0.876 -1.802", "H -2.933 1.362 -1.503", "H -2.024 2.394 -0.787", "H 1.302 0.073 0.323", "H 0.803 0.810 -1.730", "H 2.077 2.107 -0.472", "H -2.570 -0.509 1.401", "H -1.909 0.412 0.286"], "saddle 4": ["O 1.186 -1.847 2.170", "As 2.040 -0.379 1.517", "O 1.803 -0.896 -0.221", "O 0.563 0.698 1.321", "Si 0.680 2.547 -1.046", "F -0.977 2.515 -1.036", "F 0.850 3.460 -2.368", "F 2.284 2.242 -0.788", "F 0.660 3.546 0.252", "O -1.733 -0.288 -1.939", "O -1.757 -0.304 0.710", "O -1.368 -2.598 1.663", "O 0.594 0.874 -1.630", "H -0.866 0.125 0.942", "H 2.614 -1.304 -0.571", "H -0.407 -2.452 1.858", "H -2.436 0.219 -2.380", "H -1.706 -1.152 -2.383", "H -1.819 -0.331 -0.292", "H -1.680 -1.288 1.058", "H 0.517 1.337 2.053", "H 1.507 -2.045 3.068", "H -1.400 -3.318 1.013", "H 1.163 0.168 -1.159", "H -0.312 0.469 -1.813"], "the products' complex": ["O -0.039 -2.688 0.653", "As -1.789 -2.249 1.041", "O -1.450 -0.746 2.014", "O -1.982 -1.211 -0.429", "Si -0.343 2.325 -0.127", "F -0.833 3.340 -1.343", "F 1.256 2.351 -0.601", "F -0.100 3.523 1.006", "F -1.891 2.018 0.406", "O 0.257 1.048 1.262", "O 1.674 -0.343 -2.194", "O 1.791 -0.961 0.331", "O -0.539 0.835 -1.192", "H -1.107 0.063 -0.886", "H -1.449 -0.947 2.966", "H 1.073 -1.695 0.466", "H 0.614 1.501 2.046", "H -0.442 0.387 1.595", "H 1.539 -1.067 -2.828", "H 2.388 0.205 -2.560", "H -2.353 -1.727 -1.167", "H 0.217 -3.503 1.120", "H 1.852 -0.786 -0.666", "H 1.386 -0.138 0.721", "H 0.271 0.466 -1.634"], "saddle 5": ["O 1.069 -0.489 -2.314", "As 0.314 -1.899 -1.497", "O -1.325 -1.239 -1.844", "O 0.434 -1.069 0.262", "Si -0.354 -1.560 1.748", "F -1.671 -1.479 2.717", "F 0.169 -0.101 2.374", "F 0.702 -2.513 2.514", "F -1.109 -2.725 0.834", "O 0.938 2.058 -1.282", "O -0.626 2.076 0.713", "O 2.452 0.459 0.429", "O -2.222 0.211 0.274", "H 2.025 -0.639 -2.428", "H -1.961 -1.972 -1.941", "H 2.214 1.259 -0.081", "H 0.875 1.206 -1.779", "H 0.896 2.777 -1.931", "H -0.107 1.683 1.445", "H -1.364 1.358 0.498", "H 1.241 -0.411 0.349", "H -0.002 2.113 -0.115", "H 2.615 0.767 1.335", "H -3.180 0.360 0.306", "H -2.022 -0.231 -0.586"], "intermediate 4": ["O 1.866 -1.858 -0.248", "As 2.311 0.146 -0.322", "O 2.167 0.279 1.472", "O 0.689 0.703 -0.542", "Si -0.130 1.053 -2.048", "F -1.086 1.211 -3.416", "F -1.423 1.719 -1.105", "F 0.566 2.562 -2.238", "F 1.084 0.276 -2.928", "O -1.643 1.776 1.417", "O -0.331 -0.113 2.378", "O -0.643 -1.972 0.410", "O -0.995 -0.651 -1.856", "H 2.007 -2.279 -1.117", "H 2.994 0.025 1.920", "H 0.892 -2.008 0.009", "H -1.296 2.629 1.738", "H -1.519 1.751 0.413", "H -0.683 -1.419 1.228", "H 0.634 0.024 2.183", "H -0.420 -0.237 3.337", "H -1.076 0.994 1.856", "H -1.105 -2.805 0.596", "H -0.944 -1.123 -0.974", "H -1.915 -0.686 -2.163"], "saddle 6": ["O 1.663 1.976 0.223", "As 1.636 0.865 1.917", "O 2.973 -0.212 1.525", "O 0.264 -0.088 1.267", "Si 0.027 -1.810 0.575", "F 1.589 -1.731 -0.090", "F -0.233 -3.305 -0.124", "F -1.553 -1.705 1.100", "F 0.595 -2.458 2.003", "O 1.356 0.653 -1.989", "O -1.742 1.266 1.314", "O -2.836 0.387 -0.945", "O -0.526 -0.989 -1.013", "H 2.449 2.551 0.173", "H 2.717 -0.864 0.830", "H -3.648 -0.142 -0.876", "H 1.101 1.227 -2.731", "H 2.149 0.174 -2.287", "H -2.267 1.019 0.499", "H -2.298 1.052 2.083", "H -0.764 0.575 1.320", "H 1.597 1.451 -0.650", "H -2.989 1.011 -1.674", "H 0.145 -0.384 -1.433", "H -1.405 -0.519 -1.017"]}, "run_times": ["search by a learned potential (OrbMol-v2) plus a model of solvation (25 atoms): 545 s on 32 vCPUs (Intel Xeon).", "convergence of saddles, with the descents to their ends, by B3LYP-D4 in C-PCM water, in PySCF, 7 runs (25 atoms): 686 to 1,183 s each on 8 vCPUs (AMD EPYC, Intel Xeon).", "relaxation of the lowest candidates by B3LYP-D4 in C-PCM water, in PySCF, 8 runs (25 atoms): 54 to 631 s each on 8 vCPUs (AMD EPYC, Intel Xeon).", "vibrations by B3LYP-D4 in C-PCM water, in PySCF, 12 runs (25 atoms): 847 to 1,571 s each on 16 vCPUs (AMD EPYC, Intel Xeon).", "def2-TZVPD single points in PySCF, in four functionals in SMD water, and in ωB97M-V also in C-PCM and a vacuum, 16 runs (25 atoms): 542 to 766 s each on 8 vCPUs (AMD EPYC, Intel Xeon).", "search by a learned potential (OrbMol-v2) plus a model of solvation, 3 runs (15 to 25 atoms): 225 to 909 s each on 16 vCPUs (AMD EPYC, Intel Xeon).", "search by a learned potential (OrbMol-v2) plus a model of solvation, 4 runs (2 to 10 atoms): 11 to 242 s each on 4 vCPUs (AMD EPYC, Intel Xeon).", "relaxation of the lowest candidates by B3LYP-D4 in C-PCM water, in PySCF, 9 runs (2 to 15 atoms): 12 to 187 s each on 4 vCPUs (AMD EPYC, Intel Xeon).", "vibrations by B3LYP-D4 in C-PCM water, in PySCF, 5 runs (2 to 15 atoms): 7 to 311 s each on 4 vCPUs (AMD EPYC, Intel Xeon).", "def2-TZVPD single points in PySCF, in four functionals in SMD water, and in ωB97M-V also in C-PCM and a vacuum, 5 runs (2 to 15 atoms): 11 to 261 s each on 4 vCPUs (AMD EPYC, Intel Xeon)."]}